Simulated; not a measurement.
{"formula": "Pr2Co2Al", "space_group": "Immm", "property": "orbital make-up of the electronic states", "method": {"name": "r²SCAN, with Löwdin's projections of the states", "program": "our DFT code", "known_error": "In our tests on 61 crystals, our DFT code and VASP agreed within 0.05 eV on a centre and 1 point on a share nine times in ten, but another choice of orbitals often changes a share by 10 to 60% of itself, and typically moves a centre by 0.1 eV, or by 0.3 for an early metal's d and 0.7 for a metal's p."}, "notes": ["Our DFT code projects the states on free atoms' orbitals, made orthogonal by Löwdin's method, and our own script averages over energy, so counts and shares are approximate.", "A shell's centre is the mean energy of the middle 80% of its filled states, over all its element's atoms, and its marks are the means around their 10% and 90% points. Its count includes its share of the bonds, so a formally empty shell has one too.", "Energies are from the Fermi level, and states are counted down to −12 eV, or −17 for Pr 5d and Al 3p. A shell may have gaps between its marks, so its centre is a mean and needn't be a level. Weight in a distant band can pull a mark far out, and the centre too.", "Densities of states are of both spins, and are converged to about 5%, except beside narrow peaks and in dips. Those at the Fermi level are averaged over about 0.1 eV, so beside a steep edge they take in its tail.", "The rest of the states lies in shells that aren't named, such as most elements' outer s, or in no orbital, as between the atoms. Most metals' empty p shells aren't projected on, so their neighbours' counts and shares take in part of that weight.", "The d shell of Pr is wide enough to take in part of the neighbours' states, so its weight in the filled states and at the Fermi level can be too high.", "The remaining notes are on the crystal's structure and ground state.", "Pr is calculated as trivalent, with its 4f electrons held in the core, so their moment and levels are left out. Its PAW file is pslibrary's, regenerated with an added f projector that was set by agreement with VASP.", "r²SCAN puts the magnetic metals Cr, Fe and Co too low in energy beside many of their compounds, so one that has been made can seem unstable, most of all where that element is among its competing phases.", "r²SCAN can give a metal moments that are too large, or that the real one lacks, and can choose the wrong order."], "caution": "The crystal's structure or ground state is in some doubt; see the notes after the results.", "values": {"filled_shells": {"Pr 5d": {"electrons_per_atom": 2.4, "centre_eV": -1.91, "lower_mark_eV": -4.3, "upper_mark_eV": -0.4}, "Co 3d": {"electrons_per_atom": 7.8, "centre_eV": -2.05, "lower_mark_eV": -3.3, "upper_mark_eV": -0.7}, "Al 3p": {"electrons_per_atom": 2.4, "centre_eV": -2.18, "lower_mark_eV": -4.2, "upper_mark_eV": -0.4}}, "states_at_the_fermi_level_per_eV_per_atom": 0.57, "mean_states_per_eV_per_atom_in_ranges_from_the_fermi_level": {"−1.5 to 0 eV": 1.1, "−0.3 to 0 eV": 0.63, "0 to 0.3 eV": 0.83, "0 to 1.5 eV": 1.06}, "shares_at_the_fermi_level_percent": {"Pr 5d": 41, "Co 3d": 31, "Al 3p": 16, "the rest": 12}, "states_at_the_fermi_level_per_eV_per_atom_of_its_element": {"Pr 5d": 0.58, "Co 3d": 0.45, "Al 3p": 0.46}}, "structure": {"cell": {"a": 4.304, "b": 5.159, "c": 9.452}, "sites": [["Pr", "4i", 0, 0, 0.3082], ["Co", "4g", 0, 0.2659, 0], ["Al", "2b", 0, 0.5, 0.5]], "relaxed_in": "r²SCAN", "starting_structure": "a measured one from the Crystallography Open Database"}, "ground_state": {"method": "r²SCAN", "program": "our DFT code", "energy_above_hull_meV_per_atom": 99, "magnetic_order_without_4f_moments": "ferromagnetic"}, "notes_on_the_results": {"notes": ["Within 1.5 eV of the Fermi level the density of states, per eV and atom and averaged over about 0.1 eV, is highest (1.78) at −0.80 eV. Within 1.5 eV of the Fermi level it is lowest (0.57) at −0.05 eV.", "The remaining notes are on the crystal's structure and ground state.", "Its cell's c ends 8% longer than in the measured structure from which it began, which is beyond the usual error."]}, "run_times": {"this_property": ["Our DFT code, r²SCAN single point with density of states (5 atoms, 9×9×9 k-mesh, 17×17×17 k-mesh for the density of states, spin-polarised): 47 s on 16 vCPUs (AMD EPYC)."]}}